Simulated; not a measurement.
{"formula": "Zr5Sn3Sb", "space_group": "P6_3/mcm", "property": "relaxed structure and formation energy", "method": {"name": "r²SCAN", "program": "dft", "known_error": "On alloys and other crystals with few anions or none in our tests, it missed measured formation enthalpies by 0.05 eV per atom and volumes by 1.5% on average. Its competing phases and elements may have used any of our builds. Put on one zero, their energies agreed within 0.13 meV per atom in nine of ten, but about one magnetic run in fifty ended in another state."}, "notes": ["A learned potential took the relaxation's first steps, and DFT finished it. No distortion of lower symmetry was looked for, except any that an order of spins or orbitals brings, so the crystal may be unstable against one.", "The values with spin–orbit coupling rest on a further run, with no atom moved. All the others leave it out.", "The hull is built from a list of measured and predicted phases of these elements, in the same method. Most of those were relaxed by a learned potential and then loosely by DFT, which in a few left the potential's cell as it was.", "In our tests the cohesive energies of 22 transition metals missed by 0.4 eV per atom on average, and a compound carries its elements' errors in proportion.", "The states at the Fermi level are averaged over about 0.1 eV.", "A label such as Zr1 counts that element's sites, in the structure's order.", "The formation energy is relative to ω-Zr (lower in r²SCAN than its usual form), grey Sn and rhombohedral Sb.", "r²SCAN puts grey tin, the reference for Sn, about 0.1 eV per atom too far below white tin, the metal (against the real difference in Mehl et al., arXiv:2010.07168). So a metal's formation energy can be about 0.1 eV too high for each Sn atom, as our fit to measured intermetallics also finds, with a wide scatter. That changes its energy above the hull only where elemental Sn is a competing phase."], "structure": {"cell": {"a": 8.81, "c": 5.999}, "sites": [["Zr", "4d", "1/3", "2/3", 0], ["Zr", "6g", 0.2789, 0, 0.25], ["Sn", "6g", 0.6104, 0, 0.25], ["Sb", "2b", 0, 0, 0]], "relaxed_in": "r²SCAN", "before_relaxation": {"source": "a guess, made by putting other elements into another crystal's structure, and relaxing or resizing it with learned potentials", "space_group": "P6_3/mcm", "cell": {"a": 8.818, "c": 6.008}, "sites": [["Zr", "4d", "1/3", "2/3", 0], ["Zr", "6g", 0.2787, 0, 0.25], ["Sn", "6g", 0.6103, 0, 0.25], ["Sb", "2b", 0, 0, 0]]}}, "values": {"formation_energy_eV_per_atom": -0.694, "energy_above_hull_meV_per_atom": 11, "cohesive_energy_eV_per_atom": 5.22, "band_gap_eV": 0.0, "states_at_fermi_level_per_eV_per_atom": 0.4, "unenhanced_sommerfeld_coefficient_mJ_per_K2_per_mol_of_atoms": 0.94, "density_g_per_cm3": 7.69, "volume_Å3_per_atom": 22.4, "magnetic_order": "none", "formation_energy_with_spin_orbit_eV_per_atom": -0.696, "band_gap_with_spin_orbit_eV": 0.0, "states_at_fermi_level_with_spin_orbit_per_eV_per_atom": 0.4, "dimensions_of_bonding": 3, "is_polar": false, "nearest_neighbours_Å": {"Zr–Sb": 2.88, "Zr–Sn": 2.92, "Zr–Zr": 3.0}, "neighbours": {"Zr1": "8 Zr (2 at 3.00 and 6 at 3.54 Å) and 6 Sn at 3.11 Å", "Zr2": "2 Sb at 2.88 Å, 5 Sn (1 at 2.92, 2 at 3.06 and 2 at 3.15 Å) and 4 Zr at 3.54 Å", "Sn": "9 Zr at 2.92 to 3.15 Å", "Sb": "6 Zr at 2.88 Å and 2 Sb at 3.00 Å"}, "shortest_distances_of_other_pairs_Å": {"Sn–Sn": 3.57, "Sn–Sb": 3.75}, "lowest_mixture_of_other_formulas": [{"formula": "Zr5Sn4", "space_group": "P6_3/mcm", "share_of_atoms": 0.625, "formation_energy_eV_per_atom": -0.65, "structure_is_from": "the Materials Project"}, {"formula": "Zr10Sn4Sb3", "space_group": "C2/m", "share_of_atoms": 0.236, "formation_energy_eV_per_atom": -0.758, "structure_is_from": "our own calculations"}, {"formula": "ZrSb", "space_group": "Cmcm", "share_of_atoms": 0.139, "formation_energy_eV_per_atom": -0.814, "structure_is_from": "the Materials Project"}], "energy_above_that_mixture_meV_per_atom": 4}, "notes_on_the_results": {"notes": ["The crystal lies 11 meV per atom above another structure of this formula, one from our own calculations in space group Cmcm. That structure has a formation energy of −0.705 eV per atom and 22.2 Å³ per atom, and is listed with 18 atoms in its primitive cell. On its own mesh of k-points, that structure's gap is zero in r²SCAN.", "The relaxed crystal is itself among the listed phases, one built by analogy with a form of Zr₅Sn₃As.", "No lower state came from starting with parallel spins."]}, "run_times": {"relaxation_and_ground_state": ["The learned potential PET-MAD, first guess at the structure, which DFT may not use (18 atoms): 10 s on 4 vCPUs (Intel Xeon).", "r²SCAN single point, 4 runs (18 atoms): from 15 s (96 k-points, light settings) to 33 s (96 k-points, spin-polarised, light settings) on 4 vCPUs (AMD EPYC), summing to 1.7 min.", "r²SCAN single point (18 atoms, 324 k-points): 11 s on 16 vCPUs (AMD EPYC).", "r²SCAN relaxation (18 atoms, 175 k-points, 4 steps): 16 s on 16 vCPUs (AMD EPYC).", "r²SCAN single point with band energies (18 atoms, 175 k-points, bands at 78 k-points): 19 s on 16 vCPUs (AMD EPYC).", "r²SCAN single point with density of states (18 atoms, 80 k-points, 640-point k-mesh for the density of states): 13 s on 16 vCPUs (AMD EPYC).", "r²SCAN+SOC single point with density of states (18 atoms, 80 k-points, 640-point k-mesh for the density of states): 48 s on 16 vCPUs (AMD EPYC).", "Together these used 36 vCPU-minutes."]}}